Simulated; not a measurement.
{"formula": "Ho7Au2Te2", "space_group": "C2/m", "property": "relaxed structure and formation energy", "method": {"name": "r²SCAN", "program": "our DFT code", "known_error": "On compounds of trivalent lanthanides with 4f in the core in our tests, it missed measured volumes by 1.5% and five formation enthalpies by 0.1 eV per atom on average. Its competing phases and elements may have used any of our builds. Put on one zero, their energies agreed within 0.13 meV per atom in nine of ten, but about one magnetic run in fifty ended in another state."}, "notes": ["A learned potential took the relaxation's first steps, and DFT finished it. No distortion of lower symmetry was looked for, except any that an order of spins or orbitals brings, so the crystal may be unstable against one.", "The values with spin–orbit coupling rest on a further run, with no atom moved and the spins started along c. All the others leave it out. The coupling's change in the states at the Fermi level is from a coarse mesh of k-points, which in our tests left it up to 0.06 per eV per atom off.", "The hull is built from a list of measured and predicted phases of these elements, in the same method. Most of those were relaxed by a learned potential and then loosely by DFT, which in a few left the potential's cell as it was.", "The states at the Fermi level are averaged over about 0.1 eV.", "A label such as Ho1 counts that element's sites, in the structure's order.", "Our list of phases has no other structure of this formula, so none was compared.", "Ho is calculated as trivalent, with its 4f electrons held in the core, so their moment and levels are left out. Its PAW file is pslibrary's, regenerated with an added f projector that was set by agreement with VASP.", "Its values with spin–orbit coupling are our DFT code's without it, plus the changes that VASP finds in r²SCAN, since our DFT code can't add it with our PAW files that hold 4f electrons in the core.", "r²SCAN can give a metal moments that are too large, or that the real one lacks, and can choose the wrong order."], "caution": "Some of these results are doubtful; see the notes after them.", "structure": {"cell": {"a": 18.055, "b": 4.002, "c": 17.096, "beta": 104.32}, "sites": [["Ho", "2a", 0, 0, 0], ["Ho", "2d", 0, 0.5, 0.5], ["Ho", "4i", 0.0004, 0, 0.3328], ["Ho", "4i", 0.1745, 0, 0.5288], ["Ho", "4i", 0.1899, 0, 0.3203], ["Ho", "4i", 0.2211, 0, 0.8068], ["Ho", "4i", 0.3378, 0, 0.0175], ["Ho", "4i", 0.4266, 0, 0.8293], ["Au", "4i", 0.1693, 0, 0.1126], ["Au", "4i", 0.3838, 0, 0.602], ["Te", "4i", 0.0665, 0, 0.8511], ["Te", "4i", 0.3653, 0, 0.3386]], "relaxed_in": "r²SCAN", "before_relaxation": {"source": "a measured one from the Crystallography Open Database", "space_group": "C2/m", "cell": {"a": 17.978, "b": 4.007, "c": 16.997, "beta": 104.43}, "sites": [["Ho", "2a", 0, 0, 0], ["Ho", "2d", 0, 0.5, 0.5], ["Ho", "4i", 0.0008, 0, 0.3333], ["Ho", "4i", 0.176, 0, 0.5326], ["Ho", "4i", 0.1907, 0, 0.3188], ["Ho", "4i", 0.2187, 0, 0.8052], ["Ho", "4i", 0.3375, 0, 0.0203], ["Ho", "4i", 0.426, 0, 0.8282], ["Au", "4i", 0.1713, 0, 0.1113], ["Au", "4i", 0.3808, 0, 0.6007], ["Te", "4i", 0.0651, 0, 0.8502], ["Te", "4i", 0.3664, 0, 0.3374]]}}, "values": {"formation_energy_eV_per_atom": -0.96, "energy_above_hull_meV_per_atom": 0, "band_gap_eV": 0.0, "states_at_fermi_level_per_eV_per_atom": 0.57, "unenhanced_sommerfeld_coefficient_mJ_per_K2_per_mol_of_atoms": 1.34, "density_g_per_cm3": 10.01, "volume_Å3_per_atom": 27.2, "magnetic_order_without_4f_moments": "ferromagnetic", "kind_of_order_is_decided_in_this_method": false, "net_moment_without_4f_moments_μB_per_formula_unit": 1.02, "formation_energy_with_spin_orbit_eV_per_atom": -0.958, "band_gap_with_spin_orbit_eV": 0.0, "states_at_fermi_level_with_spin_orbit_per_eV_per_atom": 0.6, "dimensions_of_bonding": 3, "is_polar": false, "nearest_neighbours_Å": {"Ho–Au": 2.9, "Ho–Te": 3.07}, "neighbours": {"Ho1 and Ho2": "2 Te at 3.07 to 3.20 Å, 2 Au at 3.04 to 3.18 Å and 8 Ho at 3.49 to 3.66 Å", "Ho3": "2 Au at 2.91 Å, 3 Te (1 at 3.08 and 2 at 3.18 Å) and 3 Ho (1 at 3.48 and 2 at 3.49 Å)", "Ho4": "3 Au (2 at 2.99 and 1 at 3.68 Å), 2 Te at 3.24 Å and 7 Ho at 3.64 to 3.71 Å", "Ho5": "3 Au (2 at 2.90 and 1 at 3.48 Å), 1 Te at 3.10 Å and 8 Ho at 3.48 to 3.68 Å", "Ho6": "2 Au at 2.91 Å, 3 Te (1 at 3.07 and 2 at 3.27 Å) and 4 Ho (2 at 3.61, 1 at 3.64 and 1 at 3.70 Å)", "Ho7 and Ho8": "3 Au (2 at 2.97 and 1 at 3.77 to 3.79 Å), 2 Te at 3.17 to 3.18 Å and 5 Ho at 3.51 to 3.70 Å", "Au1": "9 Ho at 2.91 to 3.79 Å", "Au2": "9 Ho (7 at 2.90 to 3.04 and 2 at 3.68 to 3.77 Å)", "Te1": "7 Ho at 3.07 to 3.18 Å", "Te2": "8 Ho at 3.10 to 3.27 Å"}, "lowest_mixture_of_other_formulas": [{"formula": "Ho2Au", "space_group": "Pnma", "share_of_atoms": 0.436, "formation_energy_eV_per_atom": -0.733, "structure_is_from": "the Materials Project"}, {"formula": "Ho6AuTe5", "space_group": "C2/m", "share_of_atoms": 0.436, "formation_energy_eV_per_atom": -1.456, "structure_is_from": "Alexandria"}, {"formula": "Ho", "share_of_atoms": 0.127}], "energy_above_that_mixture_meV_per_atom": -5}, "measured": ["Measured at an unlisted temperature: a = 17.978 Å, b = 4.007 Å, c = 16.997 Å and β = 104.43° (Chai and Corbett, Inorganic Chemistry, 2012; COD 4328643). The relaxed volume is 0.9% larger. In the measured cell, the relaxed fractional coordinates put every atom within 0.07 Å of its measured place.", "Measured: volume 26.95 Å³/atom (273 K, diffraction)."], "notes_on_the_results": {"notes": ["Its only moments lie outside the 4f shells of Ho. The real crystal's order would be set by the 4f moments, which are left out.", "Through its 1 to 3 Te, each Ho shares a face with 0 to 1 Ho, edges with 0 to 2 Ho, and corners with 7 to 15 Ho (Ho–Te–Ho 66 to 141°). That count leaves out Au.", "The formation energy is relative to hcp Ho (with weak ferromagnetic 5d moments in r²SCAN; another order or stacking of that metal may lie slightly lower), fcc Au and trigonal Te.", "The relaxed crystal is itself among the listed phases, one from the Materials Project, and the Materials Project or the COD lists a sample in its space group.", "Formation energies here have false steps from one lanthanide to the next. The energy above the hull mostly cancels these steps. These calculations overstate the lanthanides' contraction.", "The magnetic order is undecided, since the lowest states are too close to rank with confidence.", "Its lanthanide's own metal may have a lower magnetic order or stacking than we have counted, which could raise the energy above the hull slightly."]}, "run_times": {"relaxation_and_ground_state": ["The learned potential PET-OMat, first guess at the structure, which DFT may not use (22 atoms): 8 s on 4 vCPUs (AMD EPYC).", "Our DFT code, r²SCAN single point, 19 runs: from 12 s (22 atoms, 60 k-points, light settings) to 22 min (88 atoms, 24 k-points, spin-polarised, light settings) on 16 vCPUs (AMD EPYC), summing to 67 min.", "Our DFT code, r²SCAN relaxation, 5 runs (spin-polarised): from 2.3 min (22 atoms, 80 k-points, 5 steps) to 10 min (44 atoms, 96 k-points, 4 steps) on 16 vCPUs (AMD EPYC), summing to 31 min.", "Our DFT code, r²SCAN single point with band energies (22 atoms, 192 k-points, bands at 131 k-points, spin-polarised): 4.5 min on 16 vCPUs (AMD EPYC)."]}}